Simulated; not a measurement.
{"series": "Capture at the levels of C_O in monoclinic HfO₂", "what_changes": "the charge", "about": "These values are gathered from the members' own records, and the series may have further members that aren't given here. A pair of members is compared in the methods that have both. The methods disagree on it if two put it in opposite orders, each by more than any stated margin, and it's otherwise too close to tell if one is within that margin. Signs are counted likewise. A percentage is null where the mean size is within the margin. Agreement between methods doesn't show that they're right.", "quantities": [{"quantity": "the level above the valence band, in eV", "methods_and_checks": ["DFT, in supercells of 120 to 224 sites, with the screened hybrid HSE06, r²SCAN with 1/ε∞ of exact exchange (DD-r²SCAN), the middle-range hybrid HISS and plain r²SCAN. Each has its own band edges and its own curves, along the line between the two charges' minima. A small v is a vacancy. HSE06's levels passed their lab check, missing 55 measured ones, mostly in Si, Ge and GaN, by 0.13 eV on average (10% of the gap), while HISS's and r²SCAN's failed it. HSE06's differences within a host missed by 0.14 eV, nearly their own mean size, its only three in oxides were about 0.4 eV too shallow, and no gate oxide or silicon nitride was checked."], "members": [{"member": "(+6/+5)", "note": "It lies on site 2 of O's 2 kinds (3 Hf at a mean 2.08 Å in the crystal). +5 is never the stable charge. Its own record has further notes. In C_O(+6), C has left its site. In C_O(+5), C has left its site.", "HSE06": 2.77, "DD-r²SCAN": 3.07, "HISS": 3.25, "r²SCAN": 1.93}, {"member": "(+5/+4)", "note": "It lies on site 2 of O's 2 kinds (3 Hf at a mean 2.08 Å in the crystal). +5 is never the stable charge. Its own record has further notes. In C_O(+5), C has left its site. In C_O(+4), C has left its site.", "HSE06": 1.38, "DD-r²SCAN": 1.81, "HISS": 1.95, "r²SCAN": 0.57}, {"member": "(+3/+2)", "note": "It lies on site 2 of O's 2 kinds (3 Hf at a mean 2.08 Å in the crystal). +2 is never the stable charge. Its own record has further notes. In C_O(+3), C has left its site.", "DD-r²SCAN": 3.5, "HISS": 3.6, "r²SCAN": 2.24}, {"member": "(+2/+1)", "note": "It lies on site 2 of O's 2 kinds (3 Hf at a mean 2.08 Å in the crystal). +2 is never the stable charge. Its own record has further notes.", "HSE06": 2.76, "DD-r²SCAN": 3.08, "HISS": 3.3, "r²SCAN": 1.92}, {"member": "(0/-1)", "note": "It lies on site 1 of O's 2 kinds (4 Hf at a mean 2.20 Å in the crystal). 0 is never the stable charge. -1 is never the stable charge. Its own record has further notes.", "HSE06": 2.88, "DD-r²SCAN": 3.14, "HISS": 3.4}, {"member": "(-1/-2)", "note": "It lies on site 1 of O's 2 kinds (4 Hf at a mean 2.20 Å in the crystal). -1 is never the stable charge.", "HSE06": 2.98, "DD-r²SCAN": 3.52, "HISS": 3.68, "r²SCAN": 2.27}]}, {"quantity": "the mean of the two charges' relaxation energies, in eV", "methods_and_checks": ["DFT, in supercells of 120 to 224 sites, with the screened hybrid HSE06, r²SCAN with 1/ε∞ of exact exchange (DD-r²SCAN), the middle-range hybrid HISS and plain r²SCAN. Each has its own band edges and its own curves, along the line between the two charges' minima. A small v is a vacancy. These missed their lab check: 20 in HSE06, mostly in GaN, were too large by 0.17 eV on average (53% of their mean), as an offset and not a factor, though changes within a host were good to 28%."], "members": [{"member": "(+6/+5)", "note": "It lies on site 2 of O's 2 kinds (3 Hf at a mean 2.08 Å in the crystal). +5 is never the stable charge. Its own record has further notes. In C_O(+6), C has left its site. In C_O(+5), C has left its site.", "DD-r²SCAN": 2.03, "HISS": 2.1, "r²SCAN": 1.78}, {"member": "(+5/+4)", "note": "It lies on site 2 of O's 2 kinds (3 Hf at a mean 2.08 Å in the crystal). +5 is never the stable charge. Its own record has further notes. In C_O(+5), C has left its site. In C_O(+4), C has left its site. HSE06's, DD-r²SCAN's and r²SCAN's rest on an extended curve.", "HSE06": 2.72, "DD-r²SCAN": 2.9, "HISS": 3.02}, {"member": "(+3/+2)", "note": "It lies on site 2 of O's 2 kinds (3 Hf at a mean 2.08 Å in the crystal). +2 is never the stable charge. Its own record has further notes. In C_O(+3), C has left its site.", "HSE06": 1.15, "DD-r²SCAN": 1.2, "HISS": 1.24, "r²SCAN": 1.09}, {"member": "(+2/+1)", "note": "It lies on site 2 of O's 2 kinds (3 Hf at a mean 2.08 Å in the crystal). +2 is never the stable charge. Its own record has further notes.", "HSE06": 1.24, "DD-r²SCAN": 1.28, "HISS": 1.32}, {"member": "(0/-1)", "note": "It lies on site 1 of O's 2 kinds (4 Hf at a mean 2.20 Å in the crystal). 0 is never the stable charge. -1 is never the stable charge. Its own record has further notes. HSE06's, DD-r²SCAN's, HISS's and r²SCAN's rest on an extended curve.", "HSE06": 2.72, "DD-r²SCAN": 2.83, "HISS": 2.9, "r²SCAN": 2.49}, {"member": "(-1/-2)", "note": "It lies on site 1 of O's 2 kinds (4 Hf at a mean 2.20 Å in the crystal). -1 is never the stable charge.", "HSE06": 0.97, "DD-r²SCAN": 1.01, "r²SCAN": 0.91}]}, {"quantity": "the classical barrier to capturing an electron, in eV, where the level is in the gap and the curves give one under 2.5", "methods_and_checks": ["DFT, in supercells of 120 to 224 sites, with the screened hybrid HSE06, r²SCAN with 1/ε∞ of exact exchange (DD-r²SCAN), the middle-range hybrid HISS and plain r²SCAN. Each has its own band edges and its own curves, along the line between the two charges' minima. A small v is a vacancy. These missed their lab check: half of 16 in HSE06 were 0.12 to 2.3 eV where the measured activation energy is under 0.09, so a high one doesn't show that the real capture is slow."], "members": [{"member": "(+6/+5)", "note": "It lies on site 2 of O's 2 kinds (3 Hf at a mean 2.08 Å in the crystal). +5 is never the stable charge. Its own record has further notes. In C_O(+6), C has left its site. In C_O(+5), C has left its site. HSE06's is not found, as the level stops moving."}, {"member": "(+5/+4)", "note": "It lies on site 2 of O's 2 kinds (3 Hf at a mean 2.08 Å in the crystal). +5 is never the stable charge. Its own record has further notes. In C_O(+5), C has left its site. In C_O(+4), C has left its site. HSE06's is not found, as the level stops moving."}, {"member": "(+3/+2)", "note": "It lies on site 2 of O's 2 kinds (3 Hf at a mean 2.08 Å in the crystal). +2 is never the stable charge. Its own record has further notes. In C_O(+3), C has left its site."}, {"member": "(+2/+1)", "note": "It lies on site 2 of O's 2 kinds (3 Hf at a mean 2.08 Å in the crystal). +2 is never the stable charge. Its own record has further notes. DD-r²SCAN's rests on an extended curve."}, {"member": "(0/-1)", "note": "It lies on site 1 of O's 2 kinds (4 Hf at a mean 2.20 Å in the crystal). 0 is never the stable charge. -1 is never the stable charge. Its own record has further notes. HSE06's, DD-r²SCAN's, HISS's and r²SCAN's rest on an extended curve.", "HSE06": 0.05, "DD-r²SCAN": 0.0, "HISS": 0.03, "r²SCAN": 0.05}, {"member": "(-1/-2)", "note": "It lies on site 1 of O's 2 kinds (4 Hf at a mean 2.20 Å in the crystal). -1 is never the stable charge."}]}, {"quantity": "the classical barrier to capturing a hole, in eV, where the level is in the gap and the curves give one under 2.5", "methods_and_checks": ["DFT, in supercells of 120 to 224 sites, with the screened hybrid HSE06, r²SCAN with 1/ε∞ of exact exchange (DD-r²SCAN), the middle-range hybrid HISS and plain r²SCAN. Each has its own band edges and its own curves, along the line between the two charges' minima. A small v is a vacancy. These missed their lab check: half of 16 in HSE06 were 0.12 to 2.3 eV where the measured activation energy is under 0.09, so a high one doesn't show that the real capture is slow."], "members": [{"member": "(+6/+5)", "note": "It lies on site 2 of O's 2 kinds (3 Hf at a mean 2.08 Å in the crystal). +5 is never the stable charge. Its own record has further notes. In C_O(+6), C has left its site. In C_O(+5), C has left its site.", "HSE06": 0.05, "DD-r²SCAN": 0.09, "r²SCAN": 0.0}, {"member": "(+5/+4)", "note": "It lies on site 2 of O's 2 kinds (3 Hf at a mean 2.08 Å in the crystal). +5 is never the stable charge. Its own record has further notes. In C_O(+5), C has left its site. In C_O(+4), C has left its site. DD-r²SCAN's and r²SCAN's rest on an extended curve."}, {"member": "(+3/+2)", "note": "It lies on site 2 of O's 2 kinds (3 Hf at a mean 2.08 Å in the crystal). +2 is never the stable charge. Its own record has further notes. In C_O(+3), C has left its site."}, {"member": "(+2/+1)", "note": "It lies on site 2 of O's 2 kinds (3 Hf at a mean 2.08 Å in the crystal). +2 is never the stable charge. Its own record has further notes."}, {"member": "(0/-1)", "note": "It lies on site 1 of O's 2 kinds (4 Hf at a mean 2.20 Å in the crystal). 0 is never the stable charge. -1 is never the stable charge. Its own record has further notes. HSE06's is not found, as the level stops moving. r²SCAN's rests on an extended curve.", "r²SCAN": 0.01}, {"member": "(-1/-2)", "note": "It lies on site 1 of O's 2 kinds (4 Hf at a mean 2.20 Å in the crystal). -1 is never the stable charge. HSE06's, DD-r²SCAN's, HISS's and r²SCAN's rest on an extended curve."}]}]}